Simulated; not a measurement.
{"formula": "YSc2Ni9", "space_group": "R-3m", "property": "orbital make-up of the electronic states", "method": {"name": "r²SCAN, with Löwdin's projections of the states", "program": "our DFT code", "known_error": "In our tests on 61 crystals, our DFT code and VASP agreed within 0.05 eV on a centre and 1 point on a share nine times in ten, but another choice of orbitals often changes a share by 10 to 60% of itself, and typically moves a centre by 0.1 eV, or by 0.3 for an early metal's d and 0.7 for a metal's p."}, "notes": ["Our DFT code projects the states on free atoms' orbitals, made orthogonal by Löwdin's method, and our own script averages over energy, so counts and shares are approximate.", "A shell's centre is the mean energy of the middle 80% of its filled states, over all its element's atoms, and its marks are the means around their 10% and 90% points. Its count includes its share of the bonds, so a formally empty shell has one too.", "Energies are from the Fermi level, and states are counted down to −12 eV, or −17 for Y 4d and Sc 3d. A shell may have gaps between its marks, so its centre is a mean and needn't be a level. Weight in a distant band can pull a mark far out, and the centre too.", "Densities of states are of both spins, and are converged to about 5%, except beside narrow peaks and in dips. Those at the Fermi level are averaged over about 0.1 eV, so beside a steep edge they take in its tail.", "The rest of the states lies in shells that aren't named, such as most elements' outer s, or in no orbital, as between the atoms. Most metals' empty p shells aren't projected on, so their neighbours' counts and shares take in part of that weight.", "The d shells of Y and Sc are wide enough to take in part of the neighbours' states, so their weight in the filled states and at the Fermi level can be too high."], "caution": "The crystal's structure or ground state is in some doubt; see the notes after the results.", "values": {"filled_shells": {"Y 4d": {"electrons_per_atom": 2.3, "centre_eV": -2.86, "lower_mark_eV": -5.1, "upper_mark_eV": -0.7}, "Sc 3d": {"electrons_per_atom": 1.9, "centre_eV": -2.39, "lower_mark_eV": -4.4, "upper_mark_eV": -0.6}, "Ni 3d": {"electrons_per_atom": 8.9, "centre_eV": -2.05, "lower_mark_eV": -3.6, "upper_mark_eV": -0.7}}, "states_at_the_fermi_level_per_eV_per_atom": 0.82, "mean_states_per_eV_per_atom_in_ranges_from_the_fermi_level": {"−1.5 to 0 eV": 1.73, "−0.3 to 0 eV": 0.82, "0 to 0.3 eV": 0.79, "0 to 1.5 eV": 0.76}, "shares_at_the_fermi_level_percent": {"Ni 3d": 69, "Sc 3d": 10, "Y 4d": 5, "the rest": 16}, "states_at_the_fermi_level_per_eV_per_atom_of_its_element": {"Y 4d": 0.49, "Sc 3d": 0.48, "Ni 3d": 0.76}}, "structure": {"cell": {"a": 4.837, "c": 23.559}, "sites": [["Y", "3a", 0, 0, 0], ["Sc", "6c", 0, 0, 0.141], ["Ni", "3b", 0, 0, 0.5], ["Ni", "6c", 0, 0, 0.3336], ["Ni", "18h", 0.165, 0.835, 0.249]], "relaxed_in": "r²SCAN", "starting_structure": "a calculated one from the Alexandria database"}, "ground_state": {"method": "r²SCAN", "program": "our DFT code", "energy_above_hull_meV_per_atom": 0, "magnetic_order": "ferromagnetic"}, "notes_on_the_results": {"notes": ["Within 1.5 eV of the Fermi level the density of states, per eV and atom and averaged over about 0.1 eV, is highest (2.78) at −1.10 eV. Within 1.5 eV of the Fermi level it is lowest (0.48) at +0.40 eV.", "The remaining notes are on the crystal's structure and ground state.", "DFT often gives a metal weak moments that the real one lacks, so this one's may not be real."]}, "run_times": {"this_property": ["Our DFT code, r²SCAN single point with density of states (12 atoms, 9×9×9 k-mesh, 16×16×16 k-mesh for the density of states, spin-polarised): 1.9 min on 16 vCPUs (AMD EPYC)."]}}